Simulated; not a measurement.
{"step": "cyclo[C(CH2CH3)CH2CH2CH2CH2]* → cyclo[C(CH2CH3)CH2CH2CH2CH]* + H*", "face": "δ-Ni₂Si(100)", "about": "Part of a network of reactions for the thermal atomic layer deposition of Ni2Si on itself. The slab was cut from the crystal at rev-vdW-DF2's lattice (a = 5.016, b = 3.715, c = 7.040 Å), and is 6.9 Å thick, with its lowest 44% of atoms held and Ni outermost. In rev-vdW-DF2 it had the lowest surface energy, by only 1 to 3%, of 57 endings of 9 low-index faces that aren't polar, each in its smallest cell, at chemical potentials midway between those of the film's equilibria with its two neighbouring solids. In rev-vdW-DF2's tests of this slab with Cl, CO and an adatom, a finer k-mesh than the energies' moved an energy of adsorption by up to 0.007 eV (0.5%), a wider cell (where the site was the same) by 0.009 eV (0.7%), and more held layers by 0.07 eV (5.0%), where the percentages are of those energies' mean size. The film is taken to be this form of the crystal, though it may grow in another, or be amorphous.", "method": "Plane-wave PAW DFT in our DFT code. rev-vdW-DF2 made the structures and vibrations, from starts that learned potentials proposed, and r²SCAN+rVV10, optB88-vdW and RPBE are single points on those structures. optB88-vdW is close kin to rev-vdW-DF2, so their agreement shows little, and RPBE has no dispersion, so it binds large fragments too weakly. A star marks what is adsorbed. Each fragment is alone in its cell on a clean face, where a film that grows is crowded and rough. Energies are electronic, with no zero-point energy unless they say so. The slab is Ni48Si24, with its lowest 32 atoms held, in a cell of 1.05 nm² by 25 Å, with a dipole correction. Its k-mesh is 2×2 shifted for structures and 3×3 for energies, which are extrapolated from a Gaussian smearing of 0.2 eV. Each energy had a search for lower electronic states. rev-vdW-DF2's also tested for a magnet, and the other methods have spin only where it found one. Wavenumbers are with the slab held still, so by the reduced mass the stretch of a bond to one of its atoms is too low, by up to about half where that atom is much the lighter. Reactants and products are each at their lowest found, and apart, from runs that aren't among those timed here. Atoms count as bonded within 1.22 times the sum of their covalent radii plus 0.1 Å, and hollows of different stacking aren't told apart.", "search": "The learned potential PET-MAD began 18 scans and 40 guesses with the bonds half made, and refined the lowest, which it also tried at 24 other places. Another learned potential climbed from 32 copies of the lowest tops. DFT tried 3 of the lowest paths, and a lower one may exist. Moves between sites and conformers are taken to be faster than the step. One calculator jumped between all these structures, which is the likely cause of any warning on its trajectory's energy.", "known_errors": ["Against 15 barriers of small molecules on Ru, Rh, Ir and NiAl, derived from measurements (three are those of functionals that match molecular beams, one of them RPBE), the mean absolute error was 0.41 eV (46% of the mean size) in rev-vdW-DF2, 0.50 (55%) in r²SCAN+rVV10, 0.35 (39%) in optB88-vdW and 0.16 (18%) in RPBE. On average rev-vdW-DF2 put the 7 from the gas 0.56 eV (77%) too low, the 5 splittings on the surface 0.29 eV (31%) too low and the 3 recombinations 0.28 eV (22%) too high. In rev-vdW-DF2, 29 differences between them of over 0.2 eV (0.87 on average) were 58% off, and 86% had the right sign. So rev-vdW-DF2 missed our pass mark (0.2 eV and 25%, with differences under 50% off and 85% right in sign). RPBE met it. Trends between faces are barely tested. No measured case had a halogen, a precursor or a large ligand, or was on Mo or a silicide.", "A random 162 steps were searched again on PET-MAD alone, about three times as hard and from another seed. In rev-vdW-DF2 its top was over 0.1 eV lower (about 14% of a typical barrier) in 24, and that much higher in 11. Only 10 of the lower ones were converged saddles that lead to the products, and those were at most 0.5 eV lower.", "As a test of the program alone, VASP made r²SCAN+rVV10 single points on the same structures for 1099 steps of smaller fragments without spin. Its barriers differed from our DFT code's by a mean 0.004 eV (0.6% of their mean size), and by at most 0.03."], "outcome": "The top is a saddle that was converged on DFT's forces, with a negative curvature along its mode. DFT relaxations from its two sides gave the structures before and after it. Those could stop at 0.05 eV/Å, so either may be a shelf and no true minimum.", "top_above_the_reactants_eV": {"rev-vdW-DF2": 0.02, "r²SCAN+rVV10": 0.01, "optB88-vdW": 0.05, "RPBE": 0.05, "range": "0.04 eV, of values near zero (0.04 eV without RPBE)"}, "reaction_energy_eV": {"rev-vdW-DF2": -0.41, "r²SCAN+rVV10": -0.39, "optB88-vdW": -0.42, "RPBE": -0.41, "range": "0.03 eV, 7% of their mean size (0.03 eV without RPBE)", "signs": "agree"}, "rates": {"about": "By transition-state theory, at kT/h over the highest in free energy of the top and the two sides, with no tunnelling, diffusion or count of equivalent paths. Where two fragments meet, a constant is per site, and is to be multiplied by both coverages. The adsorbate's atoms vibrate harmonically on a rigid slab, with imaginary modes and those under 50 cm⁻¹ raised to that, which understates the entropy of what is loosely bound.", "°C": [200, 300, 400], "forward": {"rev-vdW-DF2_zero_point_change_to_the_top_eV": -0.08, "rev-vdW-DF2_prefactor_over_the_top_at_300_°C_per_s": "5.3e+12", "log10_rate_constant_per_s": {"rev-vdW-DF2": [13.0, 13.1, 13.1], "r²SCAN+rVV10": [13.0, 13.1, 13.1], "optB88-vdW": [12.9, 12.9, 13.0], "RPBE": [12.9, 12.9, 12.9], "range": [0.1, 0.2, 0.2], "range_without_RPBE": [0.1, 0.2, 0.1]}}, "backward": {"rev-vdW-DF2_zero_point_change_to_the_top_eV": 0.0, "rev-vdW-DF2_prefactor_over_the_top_at_300_°C_per_s": "4.3e+12", "log10_rate_constant_per_s": {"rev-vdW-DF2": [7.8, 8.7, 9.4], "r²SCAN+rVV10": [8.0, 8.9, 9.5], "optB88-vdW": [7.6, 8.5, 9.1], "RPBE": [7.6, 8.5, 9.2], "range": [0.4, 0.4, 0.4], "range_without_RPBE": [0.4, 0.4, 0.4]}}}, "in_rev-vdW-DF2": {"apart": {"cyclo[C(CH2CH3)CH2CH2CH2CH2]*": "C to 1 Ni (×2); H to 1 Ni", "cyclo[C(CH2CH3)CH2CH2CH2CH]*": "C to 1 Ni (×2)", "H*": "H to 2 Ni"}, "along_the_path": {"before": {"eV_against_the_top_on_the_structures_mesh": -0.02, "parting_C18–H20_Å": 1.23, "bonded": "C to 1 Ni (×2); H to 1 Ni"}, "top": {"eV_against_the_top_on_the_structures_mesh": 0.0, "parting_C18–H20_Å": 1.4, "bonded": "C to 1 Ni (×2); H to 1 Ni"}, "after": {"eV_against_the_top_on_the_structures_mesh": -0.2, "parting_C18–H20_Å": 2.08, "bonded": "C to 1 Ni (×2); H to 2 Ni"}}, "at_the_top": {"bonds_to_the_slab_Å": {"C8–Ni(s)": [2.04], "C18–Ni(s)": [2.11], "H20–Ni(s)": [1.62]}, "own_bonds_Å": {"C1–C5": 1.52, "C5–C8": 1.53, "C8–C9": 1.53, "C9–C12": 1.53, "C12–C15": 1.53, "C8–C18": 1.46, "C15–C18": 1.53, "C18–H20": 1.4}, "bader_charge_e": -0.09, "bader_charges_e": {"C1": 0.01, "C5": 0.06, "C8": -0.11, "C9": 0.04, "C12": 0.04, "C15": 0.05, "C18": -0.1}, "work_function_eV": {"clean": 4.95, "with_it": 3.88}, "d_band_centre_of_the_bonded_atoms_when_clean_eV": -1.33, "largest_move_of_a_slab_atom_Å": 0.25, "wavenumbers_cm-1": "520i 63 66 76 143 173 194 209 245 265 338 374 421 524 560 589 696 731 795 831 843 898 931 949 989 1017 1038 1045 1079 1094 1151 1155 1189 1203 1234 1240 1244 1278 1305 1317 1340 1360 1409 1415 1424 1435 1439 1549 2650 2677 2881 2889 2920 2936 2960 2961 2979 3003 3018 3025", "structure_Å": "C1 0.00 0.00 2.57; H2 0.52 0.46 3.42; H3 -1.08 0.18 2.68; H4 0.38 0.58 1.67; C5 0.30 -1.49 2.43; H6 -0.42 -1.96 1.74; H7 0.09 -1.96 3.42; C8 1.72 -1.87 2.05; C9 2.20 -3.25 2.55; H10 1.79 -3.39 3.57; H11 1.85 -4.10 1.94; C12 3.73 -3.15 2.63; H13 4.18 -3.47 1.65; H14 4.17 -3.80 3.39; C15 4.02 -1.66 2.85; H16 5.00 -1.34 2.46; H17 3.99 -1.42 3.93; C18 2.84 -0.94 2.19; H19 2.61 0.07 2.56; H20 3.39 -0.43 1.01; Ni(s) 2.36 -1.38 0.19"}}, "run_times": ["a search for a fragment's poses with the learned potential PET-MAD (92 atoms): 681 s on 16 vCPUs (AMD EPYC).", "a search for a step's saddles with the learned potential PET-MAD (92 atoms): 733 s on 16 vCPUs (AMD EPYC).", "rev-vdW-DF2 search for a saddle and its ends in our DFT code, with the learned potential PET-MAD choosing the steps (92 atoms): 580 s on 16 vCPUs (AMD EPYC).", "rev-vdW-DF2 relaxation of a slab in our DFT code (72 atoms): 23 s on 16 vCPUs (AMD EPYC).", "rev-vdW-DF2 single point on a slab in our DFT code, with a search for lower electronic states, 3 runs (72 to 92 atoms): 17 to 362 s each on 16 vCPUs (AMD EPYC, Intel Xeon).", "r²SCAN+rVV10 single point on a slab in our DFT code, with a search for lower electronic states, 2 runs (72 to 92 atoms): 100 to 131 s each on 16 vCPUs (AMD EPYC).", "optB88-vdW single point on a slab in our DFT code, with a search for lower electronic states, 2 runs (72 to 92 atoms): 37 to 72 s each on 16 vCPUs (AMD EPYC, Intel Xeon).", "RPBE single point on a slab in our DFT code, with a search for lower electronic states, 2 runs (72 to 92 atoms): 30 to 50 s each on 16 vCPUs (AMD EPYC, Intel Xeon).", "searches for saddles and their ends with a learned potential, and not DFT (92 atoms): 23 s on one shared H100.", "rev-vdW-DF2 force constants of an adsorbate by finite differences in our DFT code, 4 runs (92 atoms): 434 to 1,033 s each on 16 vCPUs (AMD EPYC, Intel Xeon)."]}